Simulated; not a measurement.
{"formula": "Na2Ni(SeO4)2·2H2O", "space_group": "P-1", "property": "band gap", "method": {"name": "HSE06, without phonons or spin–orbit coupling", "program": "dft", "known_error": "In our tests on 44 magnetic insulators of 3d metals, HSE06 missed the measured gap, mostly an edge of absorption, by 0.7 eV on average, and was usually too wide."}, "notes": ["Whether the gap is direct is judged in the zone of the magnetic cell, which is twice as large as the crystal's primitive cell and folds its bands.", "Excitations within a partly filled d shell can absorb light far below this gap.", "The remaining notes are on the crystal's structure and ground state.", "r²SCAN+U can choose the wrong magnetic order, or give one to a crystal that really has none."], "structure": {"cell": {"a": 5.49, "b": 5.918, "c": 7.148, "alpha": 108.65, "beta": 98.62, "gamma": 107.43}, "sites": [["Na", "2i", 0.3408, 0.7164, 0.2499], ["Ni", "1a", 0, 0, 0], ["H", "2i", 0.0835, 0.1523, 0.7053], ["H", "2i", 0.1385, 0.1245, 0.3886], ["Se", "2i", 0.3313, 0.669, 0.761], ["O", "2i", 0.0704, 0.9602, 0.2699], ["O", "2i", 0.0819, 0.6661, 0.8685], ["O", "2i", 0.2849, 0.367, 0.6285], ["O", "2i", 0.3504, 0.834, 0.617], ["O", "2i", 0.3956, 0.226, 0.0494]], "relaxed_in": "r²SCAN+U (U = 2.4 eV on Ni)", "starting_structure": "a measured one from the Crystallography Open Database"}, "values": {"band_gap_eV": 5.31, "gap_type": "indirect", "least_direct_gap_eV": 5.35, "sizes_of_the_largest_moments_within_atomic_spheres_μB": {"Ni": 1.73}}, "ground_state": {"method": "r²SCAN+U", "program": "dft", "energy_above_hull_meV_per_atom": 0, "band_gap_eV": 4.1, "magnetic_order": "antiferromagnetic"}, "run_times": {"this_property": ["HSE06 single point with band energies (38 atoms, 18 k-points, bands at 6 k-points, spin-polarised): 68 s on 16 vCPUs (AMD EPYC)."]}}